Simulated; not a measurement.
{"formula": "Ba4Nb2O9", "space_group": "P6_3/m", "property": "core-level binding energy in X-ray photoemission", "of": {"line": "Ba 3d5/2"}, "method": {"name": "HSE06 without the valence electrons' spin–orbit coupling, with a core electron taken out of one atom in a supercell of 90 atoms, and the valence electrons relaxed (ΔSCF)", "program": "dft", "known_error": "In our tests without moments, this calculation in HSE06 put 15 measured lines of elements past Ti too low by 0.4 to 2.8 eV, and in our runs it put the 3d lines of Ba and Cs about 5 eV below estimates that add r²SCAN's shift to the metal's measured line, so only differences between one element's crystals should be set against measurements."}, "notes": ["The hole leaves the supercell charged. The DFT code adds 0.41 eV for its periodic images, with the electrons' permittivity of 3.5 to 3.9 that it gives in r²SCAN.", "Counted from the valence band's top, an energy tells as much of that top as of the atom's charge, and a spectrum that is counted from the Fermi level would lie higher.", "The sites of Ba are numbered as the structure lists them, and a value without a site is the mean over its atoms.", "The energies are the calculation's own, with no measured line to set their scale. In the supercell, the DFT code's search for a lower state of the electrons was off. Satellites, vibrations and surfaces are left out.", "The remaining notes are on the crystal's structure and ground state.", "In a wide-gap oxide of Ti, V, Nb, Ta, Mo or W, the gap in r²SCAN is typically 0 to 15% below the measured edge of absorption, by our tests."], "structure": {"cell": {"a": 6.089, "c": 16.547}, "sites": [["Ba", "2a", 0, 0, 0.25], ["Ba", "2b", 0, 0, 0], ["Ba", "4f", "1/3", "2/3", 0.1351], ["Nb", "4f", "1/3", "2/3", 0.6591], ["O", "6h", 0.4733, 0.0431, 0.25], ["O", "12i", 0.1101, 0.3553, 0.6088]], "relaxed_in": "r²SCAN", "starting_structure": "a calculated one from the Materials Project"}, "values": {"binding_energy_from_the_valence_band_top_eV": 773.36, "binding_energy_from_the_valence_band_top_by_site_eV": {"Ba1": 773.51, "Ba2": 772.83, "Ba3": 773.55}, "counted_from": "the valence band's top"}, "ground_state": {"method": "r²SCAN", "program": "dft", "energy_above_hull_meV_per_atom": 0, "magnetic_order": "none"}, "notes_on_the_results": {"notes": ["The same calculation in plain r²SCAN gives a mean of 776.94 eV. Part of that difference is the core's own, and alike in all of the element's crystals."]}, "run_times": {"this_property": ["HSE06 single point (30 atoms, 12 k-points): 24 s on 16 vCPUs (AMD EPYC).", "r²SCAN DFPT permittivity and Born charges with their ground state (30 atoms, 32 k-points, 32-point k-mesh for the density and further k-points of its own for the field's response): 25 s on 16 vCPUs (AMD EPYC).", "pydefect, image-charge correction: 2 s on 4 vCPUs (AMD EPYC).", "HSE06 ΔSCF core-level binding energy from a ground state and a spin-polarised core-hole run, 3 runs (90 atoms, 4 k-points): 17 to 29 min each on 32 vCPUs (AMD EPYC), summing to 65 min.", "r²SCAN single point (30 atoms, 12 k-points): 11 s on 4 vCPUs (AMD EPYC).", "r²SCAN ΔSCF core-level binding energy from a ground state and a spin-polarised core-hole run, 3 runs (90 atoms, 4 k-points): 67 to 79 s each on 16 vCPUs (AMD EPYC), summing to 3.5 min.", "Together these used 36 vCPU-hours."]}}